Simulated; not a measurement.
{"formula": "InMo4O6", "space_group": "P4/mbm", "property": "Bader charges", "method": {"name": "r²SCAN+U (U = 2.7 eV on Mo), with Bader's analysis of the density", "program": "our DFT code", "known_error": "In our tests on over 100 crystals, our DFT code's and VASP's mean charges of an element differed by 0.01 e in the median, and by about 0.3 e at most, in perchlorates, where our DFT code's match a calculation with all the electrons."}, "notes": ["Sites are numbered by element in the order of the structure's list, and are given only where an element's atoms differ by 0.05 e or more.", "A Bader charge is not an oxidation state: in a salt it's usually smaller, and in an alloy it also counts how the atoms share the space.", "Our own script averages the atoms' charges, and gives any maximum of the density on a bond between two like atoms of a non-metal or metalloid to those atoms.", "Electrons between the atoms, as in an electride, count as an atom's unless the density has a maximum there.", "The remaining notes are on the crystal's structure and ground state.", "In r²SCAN+U, our DFT code puts Mo₂O₃, of which our lists have no measured sample, 0.2 eV per Mo below a mixture of Mo and MoO₂, with the metal at its fitted energy. VASP, whose U acts on other orbitals, puts it 0.1 eV above. So the energy of a reaction in which trivalent Mo changes its valence is unsure by a few tenths of an eV per Mo, which can bear on the energy above the hull.", "r²SCAN+U can choose the wrong magnetic order, or give one to a crystal that really has none."], "caution": "The crystal's structure or ground state is in some doubt; see the notes after the results.", "values": {"mean_charges_e": {"In": 1.01, "Mo": 1.57, "O": -1.21}, "charges_of_unlike_sites_e": {"Mo1": 1.43, "Mo2": 1.71, "O1": -1.17, "O2": -1.24}, "mean_basin_volumes_Å3": {"In": 21.5, "Mo": 12.7, "O": 12.1}}, "structure": {"cell": {"a": 9.75, "c": 3.051}, "sites": [["In", "2a", 0, 0, 0], ["Mo", "4g", 0.1036, 0.6036, 0], ["Mo", "4h", 0.3488, 0.8488, 0.5], ["O", "4h", 0.2014, 0.7014, 0.5], ["O", "8i", 0.0457, 0.2452, 0]], "relaxed_in": "r²SCAN+U (U = 2.7 eV on Mo)", "starting_structure": "a calculated one from the Open Quantum Materials Database"}, "ground_state": {"method": "r²SCAN+U", "program": "our DFT code", "energy_above_hull_meV_per_atom": 279, "magnetic_order": "antiferromagnetic"}, "notes_on_the_results": {"notes": ["The remaining notes are on the crystal's structure and ground state.", "The lowest calculated mixture of competing phases rests on the fitted energy of Mo, with which that metal's compounds are usually off by 0.1 eV for each of its atoms, and seldom by over 0.3. Alloys and other metal-rich compounds of Mo are left out in r²SCAN+U, and one of them might lower the mixture.", "In its magnetic order, a distortion strains the crystal by up to 0.6% and shifts atoms by up to 0.07 Å, which is averaged out in the structure that is given.", "A U works against bonds between atoms of Mo or W, and favours moments in their place. In this crystal, atoms of Mo or W have moments, and their polyhedra share edges or faces. Not all such neighbours really bond. But if these do, their moments, their couplings and the gap may be false, and a form with shorter bonds may be more stable. An oxide may also seem much more stable than it is: of 36 with such moments, the U lowered the energy above the hull in 28, and by over 100 meV per atom in 11.", "The crystal comes out as a metal with its U, which suits insulators: a U favours moments, and an order of charges or orbitals that would open a gap can be missed."]}, "run_times": {"this_property": ["Our DFT code, r²SCAN+U single point with Bader charges (44 atoms, 192 k-points, spin-polarised): 5.0 min on 32 vCPUs (AMD EPYC)."]}}